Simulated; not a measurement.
{"formula": "VO2", "space_group": "P1", "property": "electronic permittivity and Born charges", "method": {"name": "HSE06 perturbation theory, with the ions held, on the structure from r²SCAN+U (U = 1 eV on V), in its magnetic order", "program": "dft", "known_error": "In our tests of HSE06 on 15 magnetic insulators, beside four in which it gave no value or didn't finish, the electronic permittivity was typically 6% from the measured one, and no crystal's mean error was much over 10%, except in two compounds of Eu, whose values were 20 and 51% too high."}, "notes": ["The indices and the reflectance, at normal incidence, hold well below the gap and above the vibrations, and the polarisability is by Clausius and Mossotti's relation. A single permittivity is a mean over directions, and the single index and the reflectance follow from the mean electronic permittivity. The principal indices are listed lowest first, and the birefringence is their spread.", "Tensors have x along a and y in the plane of a and b, and a Born tensor is that of the atom at its site's listed position, with a row for each direction of the field. An element's sites are numbered in the structure's order.", "The structure's stability wasn't tested in HSE06.", "The remaining notes are on the crystal's structure and ground state.", "r²SCAN+U can choose the wrong magnetic order, or give one to a crystal that really has none.", "A U can give moments to a compound with one d electron that really has none, as it does the metal SrVO₃, and VO₂, whose ions really pair.", "With a U, an order of the d orbitals can distort a crystal far more than it really does."], "caution": "Some of these results are doubtful; see the notes after them.", "structure": {"cell": {"a": 4.527, "b": 7.328, "c": 7.349, "alpha": 60.96, "beta": 89.51, "gamma": 89.96}, "sites": [["V", "1a", 0, 0, 0], ["V", "1a", 0.0004, 0.6836, 0.8184], ["V", "1a", 0.4875, 0.601, 0.2102], ["V", "1a", 0.4916, 0.391, 0.688], ["V", "1a", 0.5051, 0.8527, 0.4249], ["V", "1a", 0.5069, 0.2873, 0.1165], ["V", "1a", 0.9883, 0.1641, 0.5202], ["O", "1a", 0.2331, 0.8999, 0.5714], ["O", "1a", 0.2362, 0.1947, 0.732], ["O", "1a", 0.2385, 0.7512, 0.0238], ["O", "1a", 0.2531, 0.0412, 0.1554], ["O", "1a", 0.2626, 0.4765, 0.8712], ["O", "1a", 0.2699, 0.3287, 0.296], ["O", "1a", 0.3213, 0.6066, 0.444], ["O", "1a", 0.7294, 0.2265, 0.9277], ["O", "1a", 0.7292, 0.813, 0.2033], ["O", "1a", 0.7349, 0.6551, 0.6425], ["O", "1a", 0.7393, 0.0944, 0.3472], ["O", "1a", 0.749, 0.5218, 0.0557], ["O", "1a", 0.7506, 0.363, 0.4919], ["O", "1a", 0.8374, 0.9432, 0.7805]], "relaxed_in": "r²SCAN+U (U = 1 eV on V)", "starting_structure": "a calculated one from the Open Quantum Materials Database"}, "values": {"electronic_permittivity": 7.02, "refractive_index": 2.65, "principal_refractive_indices": [2.588, 2.655, 2.706], "birefringence": 0.119, "reflectance_below_the_gap": 0.204, "electronic_polarisability_Å3_per_formula_unit": 4.85, "electronic_permittivity_tensor": [[7.01, -0.1, 0.11], [-0.1, 7.28, 0.12], [0.11, 0.12, 6.78]], "born_charges_e": [{"site": "V1", "mean": 5.72, "tensor": [[6.28, -0.26, -0.16], [1.16, 5.68, 0.07], [1.0, 0.18, 5.19]]}, {"site": "V2", "mean": 5.96, "tensor": [[6.52, 0.64, 0.19], [-1.42, 5.83, -0.31], [0.46, -0.17, 5.53]]}, {"site": "V3", "mean": 4.46, "tensor": [[4.51, 0.09, 1.49], [-0.11, 3.96, -0.35], [0.41, 0.44, 4.91]]}, {"site": "V4", "mean": 5.6, "tensor": [[5.47, 0.76, -1.51], [0.4, 5.88, 0.3], [0.62, -0.52, 5.45]]}, {"site": "V5", "mean": 5.55, "tensor": [[5.24, -1.62, -0.27], [0.1, 6.18, 0.19], [-0.6, 0.23, 5.24]]}, {"site": "V6", "mean": 5.75, "tensor": [[4.85, -0.25, -0.02], [-0.83, 6.24, 0.57], [-0.15, 0.64, 6.16]]}, {"site": "V7", "mean": 5.88, "tensor": [[5.94, -0.96, 1.21], [-0.51, 6.23, -0.05], [-0.59, 0.26, 5.46]]}, {"site": "O1", "mean": -2.9, "tensor": [[-3.33, 1.5, 1.48], [1.39, -2.79, -0.22], [1.51, -0.25, -2.58]]}, {"site": "O2", "mean": -2.83, "tensor": [[-3.28, -2.11, 0.31], [-2.06, -3.02, 0.06], [0.12, -0.04, -2.2]]}, {"site": "O3", "mean": -2.48, "tensor": [[-2.89, 0.79, -1.91], [0.93, -2.06, 0.43], [-1.75, 0.14, -2.48]]}, {"site": "O4", "mean": -2.87, "tensor": [[-3.35, -1.57, -1.76], [-1.61, -2.74, -0.64], [-1.44, -0.5, -2.52]]}, {"site": "O5", "mean": -2.96, "tensor": [[-3.42, 2.38, -0.67], [1.92, -3.02, 0], [-0.59, 0.22, -2.45]]}, {"site": "O6", "mean": -2.47, "tensor": [[-2.5, -0.14, 1.63], [-0.32, -2.1, 0.2], [1.5, -0.21, -2.8]]}, {"site": "O7", "mean": -2.64, "tensor": [[-1.11, 0, 0.01], [-0.03, -3.18, -0.16], [-0.05, -0.08, -3.63]]}, {"site": "O8", "mean": -2.92, "tensor": [[-2.89, 1.84, -0.23], [1.47, -2.79, -0.59], [-0.83, 0.03, -3.07]]}, {"site": "O9", "mean": -2.85, "tensor": [[-2.94, -0.9, 1.52], [-1.5, -3.18, 0.32], [1.05, -0.23, -2.41]]}, {"site": "O10", "mean": -2.92, "tensor": [[-3.36, -1.21, -1.82], [-0.62, -2.46, -0.06], [-1.71, -0.16, -2.94]]}, {"site": "O11", "mean": -2.73, "tensor": [[-2.47, -0.75, -1.26], [-0.91, -3.1, 0.47], [-0.86, 0.3, -2.64]]}, {"site": "O12", "mean": -2.45, "tensor": [[-2.85, -0.37, 1.78], [0.23, -1.98, -0.21], [1.59, 0.14, -2.53]]}, {"site": "O13", "mean": -2.95, "tensor": [[-3.27, 2.31, 0.02], [2.28, -3.44, -0.21], [0.3, -0.33, -2.13]]}, {"site": "O14", "mean": -2.96, "tensor": [[-1.17, -0.16, -0.02], [0.03, -4.14, 0.18], [0.01, -0.1, -3.57]]}]}, "measured": ["Measured on VO2 (P21/c): electronic permittivity 9.7.", "Measured on VO2 (P21/c): electronic permittivity 12 (295 K, infrared micro-transmission).", "Measured on VO2 (P21/c): refractive index 2.51 (at 630 nm).", "Measured on VO2 (P21/c): refractive index 2.76 (at 3400 nm)."], "ground_state": {"method": "r²SCAN+U", "program": "dft", "energy_above_hull_meV_per_atom": 33, "magnetic_order": "ferromagnetic"}, "notes_on_the_results": {"notes": ["Where the gap without exact exchange is narrow or closed, as it is here, HSE06's electronic permittivity can be far off.", "The remaining notes are on the crystal's structure and ground state.", "The crystal's relaxation began in space group P3 with 21 atoms in the primitive cell, and didn't keep that symmetry.", "The crystal lies 33 meV per atom above another structure of this formula, one from our own calculations in space group P2_1/c.", "Another structure of this formula, a measured one (COD 3000344) in space group P2_1/c, lies 24 meV per atom below the crystal."]}, "run_times": {"this_property": ["HSE06 single point (21 atoms, 45 k-points, spin-polarised): 11 min on 16 vCPUs (Intel Xeon).", "HSE06 DFPT permittivity and Born charges with their ground state (21 atoms, 45 k-points, further k-points of its own for the field's response, spin-polarised): 18 min on 32 vCPUs (Intel Xeon).", "Together these used 12 vCPU-hours."]}}